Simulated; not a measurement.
{"formula": "RbKSeS", "space_group": "P3m1", "property": "band gap", "method": {"name": "HSE06, without phonons or spin–orbit coupling, but for the values that name the coupling", "program": "dft", "known_error": "In our tests on 150 semiconductors to which it gave 1 to 4 eV, HSE06 missed the measured gap by 0.3 eV on average, and was up to about 1 eV too narrow in ionic ones."}, "notes": ["In our tests on 16 gaps under 4 eV, HSE06 with the coupling was 0.2 eV narrower than measured on average, and it can be 1 eV narrower in an ionic crystal."], "structure": {"cell": {"a": 5.155, "c": 5.89}, "sites": [["Rb", "1a", 0, 0, 0], ["K", "1b", "1/3", "2/3", 0.471], ["Se", "1c", "2/3", "1/3", 0.6812], ["S", "1c", "2/3", "1/3", 0.2928]], "relaxed_in": "r²SCAN+rVV10", "starting_structure": "a calculated one from the Alexandria database"}, "values": {"band_gap_eV": 2.03, "gap_type": "indirect", "valence_top_at": "Γ", "conduction_bottom_at": "A", "least_direct_gap_eV": 2.43, "least_direct_gap_at": "A", "band_gap_with_spin_orbit_eV": 1.95}, "ground_state": {"method": "r²SCAN+rVV10", "program": "dft", "energy_above_hull_meV_per_atom": 19, "band_gap_eV": 1.3, "magnetic_order": "none"}, "notes_on_the_results": {"notes": ["The gap with spin–orbit coupling is HSE06's, less the 0.08 eV that the coupling takes from the gap in r²SCAN on this structure."]}, "run_times": {"this_property": ["HSE06 single point with band energies (4 atoms, 135 k-points, bands at 4 k-points): 32 s on 16 vCPUs (Intel Xeon).", "r²SCAN single point, 2 runs (4 atoms): 4 s (7×7×7 k-mesh) and 6 s (100 k-points) on 4 vCPUs.", "r²SCAN single point with band energies, 2 runs (4 atoms, 100 k-points): 4 s (bands at 17 k-points) and 11 s (bands at 79 k-points) on 4 vCPUs.", "r²SCAN+SOC single point with band energies (4 atoms, 100 k-points, with a search for the band edges over many further k-points): 14 s on 16 vCPUs (Intel Xeon).", "Together these used 14 vCPU-minutes.", "Of these, the runs added for a study of the band edges with spin–orbit coupling (methods run: r²SCAN, r²SCAN+SOC) used 5.4 vCPU-minutes.", "A calculation may also rest on runs that weren't added for it."]}}